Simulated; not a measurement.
{"formula": "BaNiIn", "space_group": "C2/m", "property": "Bader charges", "method": {"name": "r²SCAN, with Bader's analysis of the density", "program": "our DFT code", "known_error": "In our tests on over 100 crystals, our DFT code's and VASP's mean charges of an element differed by 0.01 e in the median, and by about 0.3 e at most, in perchlorates, where our DFT code's match a calculation with all the electrons."}, "notes": ["A Bader charge is not an oxidation state: in a salt it's usually smaller, and in an alloy it also counts how the atoms share the space.", "Our own script averages the atoms' charges, and gives any maximum of the density on a bond between two like atoms of a non-metal or metalloid to those atoms.", "Electrons between the atoms, as in an electride, count as an atom's unless the density has a maximum there."], "structure": {"cell": {"a": 13.1, "b": 4.31, "c": 6.036, "beta": 99.18}, "sites": [["Ba", "4i", 0.1168, 0, 0.317], ["Ni", "4i", 0.2168, 0, 0.9052], ["In", "4i", 0.3914, 0, 0.1776]], "relaxed_in": "r²SCAN", "starting_structure": "a calculated one from the Alexandria database"}, "values": {"mean_charges_e": {"Ba": 1.16, "Ni": -0.64, "In": -0.52}, "mean_basin_volumes_Å3": {"Ba": 30.0, "Ni": 20.3, "In": 33.8}}, "ground_state": {"method": "r²SCAN", "program": "our DFT code", "energy_above_hull_meV_per_atom": 70, "magnetic_order": "none"}, "run_times": {"this_property": ["Our DFT code, r²SCAN single point with Bader charges (6 atoms, 576 k-points): 40 s on 4 vCPUs (AMD EPYC)."]}}